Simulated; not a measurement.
{"formula": "Zr2TiNi3PdAs4", "space_group": "Pm", "property": "Bader charges", "method": {"name": "r²SCAN, with Bader's analysis of the density", "program": "our DFT code", "known_error": "In our tests on over 100 crystals, our DFT code's and VASP's mean charges of an element differed by 0.01 e in the median, and by about 0.3 e at most, in perchlorates, where our DFT code's match a calculation with all the electrons."}, "notes": ["Sites are numbered by element in the order of the structure's list, and are given only where an element's atoms differ by 0.05 e or more.", "A Bader charge is not an oxidation state: in a salt it's usually smaller, and in an alloy it also counts how the atoms share the space.", "Our own script averages the atoms' charges, and gives any maximum of the density on a bond between two like atoms of a non-metal or metalloid to those atoms.", "Electrons between the atoms, as in an electride, count as an atom's unless the density has a maximum there."], "structure": {"cell": {"a": 6.458, "b": 3.791, "c": 7.25, "beta": 90.81}, "sites": [["Zr", "1a", 0, 0, 0], ["Zr", "1a", 0.4948, 0, 0.1479], ["Ti", "1b", 0.5485, 0.5, 0.5159], ["Ni", "1a", 0.4043, 0, 0.7616], ["Ni", "1a", 0.8999, 0, 0.3791], ["Ni", "1b", 0.1795, 0.5, 0.2685], ["Pd", "1b", 0.6682, 0.5, 0.886], ["As", "1a", 0.2633, 0, 0.461], ["As", "1a", 0.7895, 0, 0.6798], ["As", "1b", 0.2756, 0.5, 0.9284], ["As", "1b", 0.7968, 0.5, 0.2225]], "relaxed_in": "r²SCAN", "starting_structure": "a calculated one from the Open Quantum Materials Database"}, "values": {"mean_charges_e": {"Zr": 1.61, "Ti": 1.45, "Ni": -0.14, "Pd": -0.62, "As": -0.91}, "charges_of_unlike_sites_e": {"Ni1": -0.12, "Ni2": -0.06, "Ni3": -0.23, "As1": -0.87, "As2": -0.69, "As3": -0.98, "As4": -1.09}, "mean_basin_volumes_Å3": {"Zr": 13.7, "Ti": 10.7, "Ni": 13.1, "Pd": 17.2, "As": 20.7}}, "ground_state": {"method": "r²SCAN", "program": "our DFT code", "energy_above_hull_meV_per_atom": 56, "magnetic_order": "none"}, "run_times": {"this_property": ["Our DFT code, r²SCAN single point with Bader charges (11 atoms, 500 k-points): 32 s on 16 vCPUs (Intel Xeon)."]}}